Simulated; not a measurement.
{"formula": "CrBr3", "space_group": "R-3", "property": "surface energy and band edges", "of": {"face": "(1 0 -1 7)", "termination": "Br, with Br at 0.83 Å, Br at 1.53 Å, Cr at 2.09 Å, Br at 2.36 Å and Cr at 2.87 Å beneath it as cut"}, "method": {"name": "r²SCAN+U+rVV10 (U = 1 eV on Cr) on a slab, with HSE06 for the band edges that are marked so", "program": "dft", "known_error": "Magnets with a gap are untested, and on ten faces of other crystals ionisation energies were on average 0.8 eV too low in r²SCAN and 0.4 eV off in HSE06, and up to 1.7 and 1.1 too low. No slab in those tests had a U."}, "notes": ["The slab was started in the crystal's magnetic order, and no other was tried at the face.", "The band edges are the crystal's own, and leave out the face's states in the gap.", "Layers, chains or molecules can stay where the learned potential left them, with forces under the limit, so the outer atoms' moves are unsure.", "The moments are sizes, for each element's outermost atoms, however deep those lie. Each is within a sphere whose radius is about 0.4 of its atom's shortest bond, so a change in that bond at the face changes the value by that alone.", "The cut isn't flat, but goes round some atoms.", "The cut breaks 2.2 Cr–Br (2.51 Å) bonds per nm², for the two new faces together.", "With a U, the d or f electrons at a face may have several states, and no other was sought.", "The slab is bare and stoichiometric. A learned potential (PET-OMat) chose its cut and starting positions, from which r²SCAN+U+rVV10 relaxed it, with its middle held. A reconstruction may have been missed.", "The remaining notes are on the crystal's structure and ground state.", "In our tests on five chlorides and bromides, the gap in r²SCAN with a U was up to 1.5 eV too narrow.", "r²SCAN+U+rVV10 can choose the wrong magnetic order, or give one to a crystal that really has none."], "values": {"surface_energy_J_per_m2": 0.3, "ionisation_energy_eV": 7.35, "electron_affinity_eV": 5.26, "ionisation_energy_hse06_eV": 7.83, "electron_affinity_hse06_eV": 4.86, "gap_at_face_eV": 1.44, "filled_surface_states_above_valence_top_eV": 0.28, "empty_surface_states_below_conduction_bottom_eV": 0.37, "tensile_surface_stress_averaged_over_directions_N_per_m": 0.0, "outer_atoms_move_out_from_slab_middle_A": {"Br": -0.46}, "moment_within_spheres_of_topmost_atoms_μB": {"Cr": 2.8}, "their_moment_within_spheres_in_the_crystal_μB": {"Cr": 2.91}}, "structure": {"cell": {"a": 6.34, "c": 18.343}, "sites": [["Cr", "6c", 0, 0, 0.1664], ["Br", "18f", -0.0184, 0.3159, 0.0883]], "relaxed_in": "r²SCAN+U+rVV10 (U = 1 eV on Cr)", "starting_structure": "a measured one from the Crystallography Open Database", "slab": {"atoms": 64, "thickness_A": 18.9, "surface_cell": {"a": 6.34, "b": 14.55, "gamma": 102.6}}}, "ground_state": {"method": "r²SCAN+U+rVV10", "program": "dft", "energy_above_hull_meV_per_atom": 0, "magnetic_order": "ferromagnetic"}, "run_times": {"this_property": ["The learned potential PET-OMat, first guess at the structure, which DFT may not use (8 atoms): 8 s on 4 vCPUs (AMD EPYC).", "The learned potential PET-OMat, screening and relaxations of candidate slabs, 3 runs (at most 96 atoms): from 39 s (1 face) to 2.1 min (14 faces) on 16 vCPUs (AMD EPYC), summing to 3.5 min.", "r²SCAN+U+rVV10 relaxation in a fixed cell, 6 runs (spin-polarised, cell with vacuum): from 14 s (24 atoms, 9 k-points, 4 steps) to 3.7 min (64 atoms, 6 k-points, 5 steps) on 16 vCPUs (Intel Xeon), summing to 9.1 min.", "r²SCAN+U+rVV10 single point, 9 runs (spin-polarised): from 12 s (8 atoms, 88 k-points) to 99 s (64 atoms, 8 k-points, cell with vacuum) on 16 vCPUs (Intel Xeon), summing to 8.0 min.", "r²SCAN+U+rVV10 single point, 3 runs (spin-polarised): from 18 s (8 atoms, 4×4×4 k-mesh) to 31 s (24 atoms, 4 k-points, cell with vacuum) on 4 vCPUs (Intel Xeon), summing to 78 s.", "r²SCAN+U+rVV10 single point with band energies, 3 runs (spin-polarised, cell with vacuum): from 46 s (32 atoms, 16 k-points, bands at 8 k-points) to 3.3 min (48 atoms, 8 k-points, bands at 17 k-points) on 16 vCPUs, summing to 6.4 min.", "r²SCAN+U+rVV10 single point with band energies (8 atoms, 50 k-points, bands at 1 k-point, spin-polarised): 14 s on 4 vCPUs (Intel Xeon).", "HSE06 single point with band energies (8 atoms, 50 k-points, bands at 3 k-points, spin-polarised): 24 s on 16 vCPUs (AMD EPYC).", "HSE06 single point, 3 runs (spin-polarised, cell with vacuum): from 58 s (24 atoms, 4 k-points) to 2.3 min (32 atoms, 4 k-points) on 16 vCPUs (Intel Xeon), summing to 5.6 min.", "Together these used 8.9 vCPU-hours.", "These runs were for 3 cuts of its faces together."]}}